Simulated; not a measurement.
{"series": "Knocking atoms off bare α-quartz SiO₂(0001), closed by siloxane bridges, then modified (added HCl: 5 in the cell, or 3.5 per nm²), along the normal", "what_changes": "the kicked atoms", "about": "These values are gathered from the members' own records, and the series may have further members that aren't given here. A pair of members is compared in the methods that have both. The methods disagree on it if two put it in opposite orders, each by more than any stated margin, and it's otherwise too close to tell if one is within that margin. Signs are counted likewise. A percentage is null where the mean size is within the margin. Agreement between methods doesn't show that they're right.", "quantities": [{"quantity": "the least kick that takes it off, in eV", "methods_and_checks": ["Molecular dynamics in r²SCAN in VASP, on few k-points, with each threshold found to within 3%. Where surfaces are compared, each has one site, chosen for its few bonds to the host, and beside a foreign atom if any is. It needn't be the easiest site. A group's atoms all get the same velocity, and the threshold for a recoil of just one of them could be quite different. A sample was searched again in other functionals. Three thresholds in r²SCAN were checked against electron-beam damage. A threshold's largest part is the energy to free an atom, which was checked by 24 elements' cohesive energies, without zero-point or spin–orbit terms. In r²SCAN those are a mean of 0.36 eV (6%) off, and the differences between elements 0.51 eV (25%), of which 94% have the right sign. The three thresholds meet the marks that were set beforehand, and those differences miss theirs, of 20%. Neither check has a surface of this sort, so it's unchecked."], "members": [{"member": "H from atom 127, with 1 bond to O", "r²SCAN": 5.75}, {"member": "OH from atom 95, with 1 bond to Si", "r²SCAN": 6.8}, {"member": "SiCl(OH) from atom 74, with 2 bonds to O", "note": "A weaker kick tears the group apart, so this doesn't show how strongly its leading atom is held. Its own record lists doubts.", "r²SCAN": 26.1}]}, {"quantity": "the frozen removal energy, in eV", "methods_and_checks": ["In VASP, on few k-points. The energy to take the kicked atoms far away with every atom frozen, theirs and the slab's, as single points on the r²SCAN structure. The slab and the free atoms are each neutral, and each the lowest that a few starting spins led to. The other methods start from r²SCAN's electronic states, and only rVV10 has long-range dispersion. Nothing relaxes, so it's more than a desorption energy. It can't be measured."], "members": [{"member": "H from atom 127, with 1 bond to O", "r²SCAN": 5.45, "r²SCAN+rVV10": 5.47, "PBEsol": 5.72, "RPBE": 5.27, "HSE06": 5.48}, {"member": "OH from atom 95, with 1 bond to Si", "r²SCAN": 5.92, "r²SCAN+rVV10": 6.0, "PBEsol": 6.22, "RPBE": 5.56, "HSE06": 5.88}, {"member": "SiCl(OH) from atom 74, with 2 bonds to O", "note": "Its own record lists doubts.", "r²SCAN": 10.76, "r²SCAN+rVV10": 11.09, "PBEsol": 10.76, "RPBE": 9.3, "HSE06": 10.43}], "agreement": {"margin": 0.1, "all methods": {"on_each_member's_sign": {"agree": 3, "disagree": 0}, "on_each_pair's_order": {"agree": 3, "disagree": 0}}, "r²SCAN+rVV10 against r²SCAN": {"on_each_member's_sign": {"agree": 3, "disagree": 0}, "on_each_pair's_order": {"agree": 3, "disagree": 0}, "mean_difference": 0.143, "mean_absolute_difference_as_percent_of_the_mean_size": 1.9, "mean_absolute_difference_in_changes_between_members_as_percent_of_their_mean_size": 5.8}, "PBEsol against r²SCAN": {"on_each_member's_sign": {"agree": 3, "disagree": 0}, "on_each_pair's_order": {"agree": 3, "disagree": 0}, "mean_difference": 0.19, "mean_absolute_difference_as_percent_of_the_mean_size": 2.6, "mean_absolute_difference_in_changes_between_members_as_percent_of_their_mean_size": 5.6}, "RPBE against r²SCAN": {"on_each_member's_sign": {"agree": 3, "disagree": 0}, "on_each_pair's_order": {"agree": 3, "disagree": 0}, "mean_difference": -0.667, "mean_absolute_difference_as_percent_of_the_mean_size": 9.0, "mean_absolute_difference_in_changes_between_members_as_percent_of_their_mean_size": 24.1}, "HSE06 against r²SCAN": {"on_each_member's_sign": {"agree": 3, "disagree": 0}, "on_each_pair's_order": {"agree": 3, "disagree": 0}, "mean_difference": -0.113, "mean_absolute_difference_as_percent_of_the_mean_size": 1.8, "mean_absolute_difference_in_changes_between_members_as_percent_of_their_mean_size": 6.8}}}]}